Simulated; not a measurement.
{"material": "amorphous Si₇₃Al₂₇ oxynitride with 36% N", "family": "silicate glasses and oxynitrides", "design": {"base": "Si", "second": "Al", "second_percent": 27, "third": null, "third_percent": 0, "fourth": null, "fourth_percent": 0, "nitrogen": 36}, "nominal_atomic_percent": {"Al": 10.46, "N": 22.05, "O": 39.2, "Si": 28.29}, "method": "One cell of this glass, which learned potentials quenched from the melt and DFT then relaxed. One cell's values scatter about the glass's. Springs kept the hot anions from pairing. So fast a quench leaves more disorder than a real glass has, and the composition may really crystallise or unmix. VASP then calculated the cells in r²SCAN+rVV10 at one k-point, without spin. A cell counts as relaxed if no force is over 0.15 eV/Å. A learned potential proposes how the ions follow a strain or a field, and directions in which it slides are pinned. That can leave one cell's modulus a fifth too high. The moduli are Voigt's averages, an upper bound. Neighbours are counted within 1.32 times the cation's usual distance to its three nearest anions, and their means are over the cations. The mean bond length averages each kind of bond's median. The formation energy is from the elements' crystals and molecules, whose runs had their own cutoff and k-meshes, with no correction. The electrons' responses are plain r²SCAN's. The spectrum is of independent electrons on a finer mesh, with the empty bands raised by HSE06's shift. Tauc's line is fitted where α is 30,000 to 200,000 per cm, and no gap is given where it ends well below the cells' lowest transitions. The index is at 633 nm, from ε∞ in a finite field, with that spectrum's dispersion.", "check_against_measurements": {"summary": "Against measurements on dense films and bulk glasses of oxides and oxynitrides, this method's mean error, and its root-mean-square error in a change, were: density 1% low and 5% (45 cases); Young's modulus 18% low and 21% (29 cases); index 1% high and 3% (34 cases); dielectric constant κ 3% low and 37% (76 cases); Tauc gap 13% low and 23% (31 cases, and 1 with no value). Over amorphous materials of all sorts, they were 1% high and 2% for 50 bond lengths, and 1% high and 13% for 53 coordination numbers. No formation energy or thermal conductivity was compared.", "properties": {"density": {"bar": "met", "least_change_taken_as_resolved": "12%"}, "Young's modulus": {"bar": "missed, with an error in a change of 21% (23% among films), against a bar of 11% and 64% for predicting no change", "least_change_taken_as_resolved": "26%"}, "refractive index": {"bar": "missed, with an error in a change of 4.1% among films, against a bar of 3.5% and 19% for predicting no change", "least_change_taken_as_resolved": "7%"}, "dielectric constant κ": {"bar": "missed, with an error in a change of 37% (45% among films), against a bar of 15% and 90% for predicting no change", "least_change_taken_as_resolved": "45%"}, "Tauc gap": {"bar": "missed, with an error in a change of 23%, against a bar of 9% and 39% for predicting no change", "least_change_taken_as_resolved": "26%"}, "mean bond length": {"bar": "missed, with an error in a change of 2.7% among films, against a bar of 2% and 22% for predicting no change", "least_change_taken_as_resolved": "4%"}, "mean coordination number": {"bar": "missed, with an error in a change of 13% (15% among films), against a bar of 10% and 69% for predicting no change", "least_change_taken_as_resolved": "17%"}}}, "atoms_in_the_cell": {"Al": 11, "N": 23, "O": 40, "Si": 29}, "density_g_per_cm3": 2.751, "youngs_modulus_gpa": 143.652, "mean_coordination": 4.025, "mean_bond_length_angstrom": 1.719, "formation_energy_ev_per_atom": -2.211, "static_dielectric_constant": 6.398, "refractive_index": 1.73, "tauc_gap_ev": 5.192, "bulk_modulus_gpa": 99.247, "shear_modulus_gpa": 57.061, "electronic_dielectric_constant": 2.933, "hse06_gap_between_levels_at_gamma_ev": 4.544, "failures": [], "structure_from_the_learned_potential": {"cubic_cell_side_angstrom": 10.802, "positions_angstrom": {"Al": [[3.031, 5.616, 7.669], [5.334, 10.542, 4.04], [0.692, 5.401, 4.525], [4.763, 7.08, 0.917], [10.796, 4.401, 8.488], [5.935, 0.66, 1.029], [10.3, 0.375, 4.06], [4.697, 7.628, 5.597], [7.346, 4.371, 4.768], [4.6, 9.726, 9.641], [2.363, 8.321, 0.49]], "N": [[7.922, 1.245, 7.421], [6.446, 9.132, 9.193], [1.82, 9.708, 1.563], [6.771, 3.331, 3.251], [10.339, 1.026, 5.824], [10.705, 0.609, 0.487], [10.51, 9.395, 4.53], [1.831, 9.752, 6.254], [9.162, 9.761, 9.737], [0.648, 8.681, 10.495], [6.395, 1.021, 4.955], [5.943, 4.226, 5.974], [7.716, 0.196, 0.517], [4.673, 0.547, 10.534], [0.681, 8.127, 7.953], [8.002, 8.306, 3.741], [8.544, 3.028, 5.103], [8.7, 0.963, 3.289], [2.061, 1.751, 6.876], [0.844, 6.96, 5.555], [9.594, 9.612, 1.999], [9.82, 3.171, 7.586], [10.711, 10.733, 8.043]], "O": [[10.458, 7.285, 2.759], [9.978, 5.039, 3.737], [2.048, 4.582, 0.963], [4.209, 3.351, 4.085], [4.119, 8.515, 0.07], [10.305, 5.343, 1.07], [8.827, 2.032, 9.797], [5.74, 10.377, 7.078], [6.553, 7.907, 6.458], [3.346, 7.385, 6.972], [2.27, 8.843, 3.92], [3.161, 4.388, 6.146], [0.249, 2.929, 1.785], [5.275, 5.783, 10.671], [4.721, 4.688, 8.241], [5.005, 2.195, 1.595], [8.328, 9.634, 6.983], [1.624, 4.431, 7.777], [9.148, 7.448, 6.21], [7.468, 8.318, 0.848], [5.693, 7.326, 2.347], [4.965, 9.04, 4.744], [2.997, 5.881, 9.414], [1.079, 0.753, 3.095], [4.379, 4.721, 2.093], [3.026, 6.868, 1.489], [2.064, 5.287, 3.495], [5.397, 2.113, 7.464], [0.604, 3.702, 5.493], [2.418, 1.744, 0.913], [8.105, 6.146, 2.102], [4.483, 6.102, 4.826], [10.161, 5.88, 7.907], [0.269, 3.749, 10.034], [3.796, 0.155, 3.224], [3.179, 9.44, 8.63], [6.431, 10.522, 2.506], [3.995, 3.347, 10.268], [7.208, 3.701, 8.438], [7.424, 6.06, 4.778]], "Si": [[1.06, 0.448, 6.792], [7.643, 9.338, 10.395], [4.502, 4.533, 5.175], [1.907, 3.318, 6.573], [6.34, 1.045, 6.657], [9.669, 8.578, 3.342], [1.134, 8.648, 5.07], [6.815, 9.242, 7.512], [9.663, 5.885, 2.423], [8.422, 2.609, 8.324], [2.847, 5.348, 2.125], [0.219, 9.752, 0.956], [7.82, 7.471, 5.321], [2.313, 8.685, 7.518], [10.732, 9.24, 9.06], [5.853, 3.679, 7.529], [9.259, 0.192, 7.102], [8.157, 10.621, 2.196], [9.949, 2.802, 5.953], [2.404, 10.21, 3.031], [7.574, 2.007, 4.104], [5.167, 3.42, 2.754], [9.221, 0.61, 10.428], [0.936, 1.503, 1.519], [3.883, 1.941, 0.264], [0.511, 4.151, 0.727], [10.578, 7.063, 6.929], [4.231, 4.914, 9.851], [7.258, 7.511, 2.305]]}}, "structure_relaxed_by_dft": {"cubic_cell_side_angstrom": 10.776, "positions_angstrom": {"Al": [[3.018, 5.612, 7.64], [5.328, 10.528, 4.032], [0.691, 5.378, 4.517], [4.754, 7.068, 0.917], [10.773, 4.388, 8.476], [5.924, 0.666, 1.021], [10.276, 0.378, 4.054], [4.669, 7.612, 5.565], [7.338, 4.362, 4.754], [4.59, 9.703, 9.609], [2.36, 8.299, 0.487]], "N": [[7.897, 1.245, 7.409], [6.429, 9.093, 9.171], [1.824, 9.682, 1.569], [6.766, 3.329, 3.243], [10.319, 1.022, 5.818], [10.675, 0.601, 0.494], [10.484, 9.379, 4.519], [1.826, 9.727, 6.239], [9.139, 9.728, 9.706], [0.662, 8.661, 10.467], [6.386, 1.021, 4.947], [5.932, 4.223, 5.954], [7.693, 0.183, 0.507], [4.677, 0.552, 10.491], [0.674, 8.1, 7.933], [7.966, 8.305, 3.733], [8.533, 3.02, 5.088], [8.685, 0.951, 3.276], [2.072, 1.743, 6.866], [0.846, 6.937, 5.545], [9.56, 9.567, 1.982], [9.801, 3.156, 7.576], [10.69, 10.703, 8.031]], "O": [[10.428, 7.258, 2.779], [9.957, 5.0, 3.722], [2.055, 4.565, 0.961], [4.199, 3.334, 4.063], [4.117, 8.501, 0.075], [10.292, 5.345, 1.061], [8.799, 2.034, 9.788], [5.714, 10.356, 7.071], [6.525, 7.88, 6.444], [3.34, 7.362, 6.943], [2.274, 8.813, 3.916], [3.156, 4.375, 6.127], [0.248, 2.927, 1.795], [5.267, 5.778, 10.642], [4.704, 4.692, 8.213], [5.0, 2.194, 1.579], [8.299, 9.617, 6.953], [1.62, 4.423, 7.761], [9.118, 7.426, 6.193], [7.415, 8.304, 0.854], [5.66, 7.298, 2.363], [4.976, 9.022, 4.723], [2.978, 5.887, 9.388], [1.074, 0.752, 3.092], [4.38, 4.718, 2.084], [3.018, 6.853, 1.487], [2.066, 5.253, 3.497], [5.374, 2.119, 7.456], [0.606, 3.694, 5.488], [2.413, 1.742, 0.902], [8.084, 6.137, 2.084], [4.468, 6.089, 4.792], [10.126, 5.857, 7.886], [0.272, 3.724, 10.013], [3.787, 0.175, 3.23], [3.162, 9.415, 8.615], [6.412, 10.513, 2.5], [3.983, 3.347, 10.232], [7.189, 3.708, 8.425], [7.416, 6.049, 4.743]], "Si": [[1.065, 0.446, 6.78], [7.621, 9.307, 10.369], [4.491, 4.522, 5.151], [1.91, 3.31, 6.56], [6.317, 1.048, 6.645], [9.639, 8.56, 3.341], [1.127, 8.622, 5.058], [6.79, 9.215, 7.497], [9.637, 5.863, 2.418], [8.397, 2.608, 8.313], [2.847, 5.338, 2.128], [0.223, 9.718, 0.962], [7.788, 7.462, 5.306], [2.303, 8.661, 7.499], [10.708, 9.21, 9.041], [5.838, 3.684, 7.507], [9.237, 0.195, 7.094], [8.14, 10.584, 2.185], [9.928, 2.792, 5.945], [2.405, 10.188, 3.033], [7.565, 2.0, 4.092], [5.167, 3.416, 2.737], [9.2, 0.606, 10.399], [0.934, 1.501, 1.515], [3.876, 1.937, 0.246], [0.517, 4.141, 0.728], [10.55, 7.041, 6.908], [4.213, 4.916, 9.82], [7.225, 7.491, 2.312]]}}, "run_times": ["melt and quench on the learned potential PET-MAD-S 1.6 (with VASP's single points, to correct its pressure), 6 runs (98 to 103 atoms): 5,505 to 7,292 s each on 4 vCPUs (AMD EPYC).", "r²SCAN+rVV10 relaxation in VASP, 6 runs (98 to 103 atoms): 169 to 519 s each on 16 vCPUs (AMD EPYC).", "r²SCAN response to a field in VASP, 4 runs (101 to 103 atoms): 722 to 922 s each on 16 vCPUs (AMD EPYC, Intel Xeon).", "r²SCAN+rVV10 force constants in VASP, 4 runs (101 to 103 atoms): 559 to 689 s each on 16 vCPUs (AMD EPYC).", "r²SCAN+rVV10 elastic constants in VASP, 6 runs (98 to 103 atoms): 494 to 912 s each on 16 vCPUs (AMD EPYC, Intel Xeon).", "HSE06 levels in VASP, 4 runs (101 to 103 atoms): 114 to 225 s each on 16 vCPUs (AMD EPYC).", "r²SCAN optical spectrum in VASP, 4 runs (101 to 103 atoms): 505 to 747 s each on 16 vCPUs (AMD EPYC)."]}